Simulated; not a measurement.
{"formula": "SnP3", "space_group": "R-3m", "property": "shifts of the vibrations at Γ with pressure", "method": {"name": "harmonic modes at Γ, from force constants by perturbation theory in r²SCAN, in cells with 2% less and more volume, with the shape and atoms relaxed", "program": "The DFT code, with our own scripts for the modes and their slopes", "known_error": "In our only test on a metal, Sb, the slope was nearly twice the measured one, while in 14 insulators without moments, half of 62 measured slopes, all under 10 cm⁻¹ per GPa, were met within 0.4."}, "notes": ["A Grüneisen parameter is −d ln ν/d ln V, and a slope is that times the frequency over the bulk modulus, both at zero pressure and 0 K.", "In our tests, two codes' Grüneisen parameters differed by up to 0.15 for lines above 170 cm⁻¹, and mostly by up to 0.4 for those from 90 to 150, and none under 90 was compared. For a line near 90 cm⁻¹ that pressure softens fast, they were −5.9 and −4.4.", "In our tests on 20 non-magnetic metals in r²SCAN, 1.5 times the k-points along each axis changed the highest line's Grüneisen parameter by 3% or less in 18, and by 10 and 14% in the other two.", "The k-points can move a metal's low modes far: in our tests a denser mesh raised one by half in one metal, and made a large imaginary one real in another.", "The values leave out spin–orbit coupling."], "caution": "Some of these results are doubtful; see the notes after them.", "values": {"highest_mode_slope_cm-1_per_GPa": -0.2, "highest_mode_gruneisen_parameter": -0.02, "least_gruneisen_parameter_of_modes_from_50_cm-1": -0.4, "modes": [{"frequency_cm-1": 77, "symmetry": "Eg", "allowed_in": "Raman", "gruneisen_parameter": -0.4, "slope_cm-1_per_GPa": -0.6, "kinetic_energy_and_motion": "Sn 85%, P 15%"}, {"frequency_cm-1": 86, "symmetry": "A1g", "allowed_in": "Raman", "gruneisen_parameter": 1.1, "slope_cm-1_per_GPa": 2.0, "kinetic_energy_and_motion": "Sn 94%"}, {"frequency_cm-1": 131, "symmetry": "A2g", "allowed_in": "neither Raman nor infrared", "gruneisen_parameter": 0.8, "slope_cm-1_per_GPa": 2.4, "kinetic_energy_and_motion": "P 100%; turns P₆ groups"}, {"frequency_cm-1": 134, "symmetry": "A2u", "allowed_in": "infrared", "gruneisen_parameter": 0.9, "slope_cm-1_per_GPa": 2.8, "kinetic_energy_and_motion": "P 61%, Sn 39%"}, {"frequency_cm-1": 141, "symmetry": "Eg", "allowed_in": "Raman", "gruneisen_parameter": 1.2, "slope_cm-1_per_GPa": 3.9, "kinetic_energy_and_motion": "P 96%; turns P₆ groups"}, {"frequency_cm-1": 143, "symmetry": "Eu", "allowed_in": "infrared", "gruneisen_parameter": 0.5, "slope_cm-1_per_GPa": 1.5, "kinetic_energy_and_motion": "P 62%, Sn 38%"}, {"frequency_cm-1": 236, "symmetry": "Eg", "allowed_in": "Raman", "gruneisen_parameter": 0.8, "slope_cm-1_per_GPa": 4.2, "kinetic_energy_and_motion": "P 89%; bends P₆ groups"}, {"frequency_cm-1": 262, "symmetry": "Eu", "allowed_in": "infrared", "gruneisen_parameter": 1.35, "slope_cm-1_per_GPa": 7.9, "kinetic_energy_and_motion": "P 95%; bends P₆ groups"}, {"frequency_cm-1": 323, "symmetry": "A1g", "allowed_in": "Raman", "gruneisen_parameter": 1.0, "slope_cm-1_per_GPa": 7.3, "kinetic_energy_and_motion": "P 94%; bends P₆ groups"}, {"frequency_cm-1": 345, "symmetry": "A2u", "allowed_in": "infrared", "gruneisen_parameter": 0.65, "slope_cm-1_per_GPa": 5.0, "kinetic_energy_and_motion": "P 95%; bends P₆ groups"}, {"frequency_cm-1": 381, "symmetry": "A1u", "allowed_in": "neither Raman nor infrared", "gruneisen_parameter": -0.21, "slope_cm-1_per_GPa": -1.8, "kinetic_energy_and_motion": "P 100%; stretches P–P antisymmetrically"}, {"frequency_cm-1": 407, "symmetry": "A1g", "allowed_in": "Raman", "gruneisen_parameter": 0.07, "slope_cm-1_per_GPa": 0.6, "kinetic_energy_and_motion": "P 99%; stretches P–P symmetrically"}, {"frequency_cm-1": 407, "symmetry": "Eg", "allowed_in": "Raman", "gruneisen_parameter": -0.25, "slope_cm-1_per_GPa": -2.3, "kinetic_energy_and_motion": "P 100%; stretches P–P"}, {"frequency_cm-1": 409, "symmetry": "Eu", "allowed_in": "infrared", "gruneisen_parameter": -0.02, "slope_cm-1_per_GPa": -0.2, "kinetic_energy_and_motion": "P 100%; stretches P–P"}], "bulk_modulus_GPa": 45, "percent_change_of_axes_for_1_percent_of_volume": {"a": 0.14, "c": 0.72}}, "structure": {"cell": {"a": 7.401, "c": 10.769}, "sites": [["Sn", "6c", 0, 0, 0.2456], ["P", "18h", 0.1532, 0.8468, 0.5481]], "relaxed_in": "r²SCAN", "starting_structure": "a measured one from the Crystallography Open Database"}, "ground_state": {"method": "r²SCAN", "program": "dft", "energy_above_hull_meV_per_atom": 12, "magnetic_order": "none"}, "notes_on_the_results": {"notes": ["If it's really a metal, free electrons largely hide the infrared lines.", "A separate calculation of its harmonic spectrum, by frozen waves, found no imaginary mode at its own wavevectors."]}, "run_times": {"this_property": ["r²SCAN relaxation in a fixed cell, 5 runs (8 atoms, 9×9×9 k-mesh): from 6 s (1 step) to 12 s (5 steps) on 16 vCPUs (AMD EPYC), summing to 46 s.", "r²SCAN DFPT Γ-point phonons with their ground state, 3 runs (8 atoms, 9×9×9 k-mesh): 5.2 to 6.0 min each on 16 vCPUs (AMD EPYC), summing to 17 min.", "Together these used 4.7 vCPU-hours."]}}